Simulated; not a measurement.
{"formula": "Zr3VFe4", "space_group": "P4/mmm", "property": "magnetic moments under pressure", "method": {"name": "r²SCAN, from cells of slightly less and more volume with the shape and atoms relaxed, at 0 K", "program": "dft", "known_error": "In our tests of r²SCAN on three strongly magnetic metals, the net moment's fall with pressure was within 12% of the measured one in two of them, but three times too small in YFe₂, and in 29 crystals whose d ln m/d ln V was 1 or more, another meta-GGA found no magnetic order in half, and typically differed by a factor of two in the rest."}, "notes": ["The remaining notes are on the crystal's structure and ground state.", "r²SCAN puts the magnetic metals Cr, Fe and Co too low in energy beside many of their compounds, so one that has been made can seem unstable, most of all where that element is among its competing phases.", "r²SCAN can give a metal moments that are too large, or that the real one lacks, and can choose the wrong order."], "caution": "The crystal's structure or ground state is in some doubt; see the notes after the results.", "structure": {"cell": {"a": 3.151, "c": 12.71}, "sites": [["Zr", "1a", 0, 0, 0], ["Zr", "2g", 0, 0, 0.2542], ["V", "1b", 0, 0, 0.5], ["Fe", "2h", 0.5, 0.5, 0.1293], ["Fe", "2h", 0.5, 0.5, 0.3923]], "relaxed_in": "r²SCAN", "starting_structure": "a guess, made by putting other elements into a known structure and scaling its cell"}, "values": {"log_moment_slope_with_log_volume": 2.44, "hydrostatic_bulk_modulus_GPa": 104}, "ground_state": {"method": "r²SCAN", "program": "dft", "energy_above_hull_meV_per_atom": 142, "magnetic_order": "ferrimagnetic", "kind_of_order_is_decided_in_this_method": false}, "notes_on_the_results": {"notes": ["With 2% less and more volume (steps of 0.02 in ln V), and the shape and atoms relaxed, in the same magnetic order, the pressure changes by +2.13 and −2.03 GPa, which is a bulk modulus of 104 GPa. Each 1% of volume changes a by 0.31% and c by 0.38%.", "The integral of the spin density's size, which is 1.76 μB per atom, changes by −5.22% when squeezed and by +4.56% when stretched, so d ln m/d ln V is 2.44. The net moment changes by −0.200 and +0.169 μB per formula unit.", "The remaining notes are on the crystal's structure and ground state.", "The magnetic order is undecided, since the lowest states are too close to rank with confidence."]}, "run_times": {"this_property": ["r²SCAN relaxation in a fixed cell, 5 runs (8 atoms, 676 k-points, spin-polarised): from 13 s (2 steps) to 39 s (3 steps) on 16 vCPUs, summing to 1.7 min."]}}